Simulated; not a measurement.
{"formula": "Sc3HfSb4", "space_group": "Cmmm", "property": "electric field gradients and quadrupole couplings", "method": {"name": "r²SCAN+rVV10", "program": "dft", "known_error": "In our tests on 74 crystals, 83 quadrupole couplings of various elements lay typically 10% from the measured ones, and within 25% four times in five, though small ones can be far off."}, "notes": ["The gradients are for atoms at rest. Vzz is the tensor's principal value of largest size. A coupling is the size of eQVzz/h, for the isotope's tabulated quadrupole moment Q (Stone, IAEA, INDC(NDS)-0833, 2021). A site's number counts its element's sites in the structure's order.", "Spin–orbit coupling is left out, which can move the gradients at and beside Hf and Sb. In our tests it moved some heavy elements' by next to nothing, and Bi's in Bi₂Se₃ by over half."], "caution": "Some of these results are doubtful; see the notes after them.", "values": {"sites": {"Sc1": {"Vzz_1e21_V_per_m2": 0.34, "asymmetry": 0.37, "isotope": "45Sc", "quadrupole_coupling_size_MHz": 1.79, "highest_NQR_line_MHz": 0.377}, "Sc2": {"Vzz_1e21_V_per_m2": 0.38, "asymmetry": 0.65, "isotope": "45Sc", "quadrupole_coupling_size_MHz": 2.05, "highest_NQR_line_MHz": 0.419}, "Hf": {"Vzz_1e21_V_per_m2": 2.38, "asymmetry": 0.27, "isotope": "177Hf", "quadrupole_coupling_size_MHz": 194, "highest_NQR_line_MHz": 41.3}, "Sb1": {"Vzz_1e21_V_per_m2": -0.87, "asymmetry": 0.55, "Vzz_axis": "along b (towards a neighbouring Sc)", "isotope": "121Sb", "quadrupole_coupling_size_MHz": 11.4, "highest_NQR_line_MHz": 3.25}, "Sb2": {"Vzz_1e21_V_per_m2": 0.68, "asymmetry": 0.14, "Vzz_axis": "along b (along its bonds to Hf and Sc)", "isotope": "121Sb", "quadrupole_coupling_size_MHz": 8.92, "highest_NQR_line_MHz": 2.66}}}, "structure": {"cell": {"a": 8.258, "b": 11.655, "c": 4.117}, "sites": [["Sc", "2a", 0, 0, 0], ["Sc", "4f", 0.25, 0.25, 0.5], ["Hf", "2b", 0.5, 0, 0], ["Sb", "4h", 0.2516, 0, 0.5], ["Sb", "4i", 0, 0.2509, 0]], "relaxed_in": "r²SCAN+rVV10", "starting_structure": "a calculated one from the Alexandria database"}, "ground_state": {"method": "r²SCAN+rVV10", "program": "dft", "energy_above_hull_meV_per_atom": 24, "magnetic_order": "none"}, "notes_on_the_results": {"notes": ["By Löwdin's projections, Sb1's p orbital along the axis of Vzz holds 1.34 electrons, and the two across it 1.32 each on average; Sb2's p orbital along the axis of Vzz holds 1.34 electrons, and the two across it 1.35 each on average. These counts move charge from anions to cations, so they compare only between sites with like neighbours, and to about 0.03 electron. In our tests an imbalance of under 0.2 electron followed the gradient poorly.", "At Sc1, Sc2 and Hf, a coarser mesh of k-points may change the gradient by up to a quarter, or by 0.04 × 10²¹ V/m² where it is small."]}, "run_times": {"this_property": ["r²SCAN+rVV10 single point with electric field gradients, 2 runs (8 atoms): 19 s (960 k-points) and 29 s (2,000 k-points) on 16 vCPUs (AMD EPYC).", "r²SCAN+rVV10 single point (8 atoms, 432 k-points): 38 s on 4 vCPUs (AMD EPYC).", "Together these used 15 vCPU-minutes."]}}